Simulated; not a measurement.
{"property": "how strain changes a hop's barrier", "host": "wurtzite GaN", "formula": "GaN", "defect": "an interstitial Ni", "symbol": "Ni_i", "method": "Plane-wave PAW DFT, in a supercell of 156 sites with one k-point away from Γ, Gaussian smearing of 0.01 eV and no symmetry, at 0 K and without vibrations, dispersion or spin–orbit coupling. The starts are the lowest form and the highest saddle of the lowest path for long-range travel that a search with elastic bands had found in r²SCAN, without strain and with an older build. r²SCAN relaxed the atoms to 0.005 eV/Å without strain, and to 0.01 at each strain of the series. The saddle, to twice those forces, came from a minimum-mode search that tested its curvature and order once but not its ends, and was mostly followed by relaxations across that mode and our own Newton steps along it. HSE06 and PBEsol each moved the atoms again, without strain. Each method has its own lattice and elastic constants, and its cutoff's middle is 570 eV in r²SCAN, 510 eV in HSE06 and 510 eV in PBEsol. Each relaxed cell was searched for lower electronic states. A strained one starts from the unstrained structure and magnetic order, so another form may come lower under strain. Dipoles come from the stress less the perfect supercell's, averaged over the defect's own symmetry.", "known_error": "This kind missed its check against measurements. The main methods missed five measured migration volumes, all small, by 93% of their mean size on average. Only one was in a host with a gap, germanium, where r²SCAN has the right sign but over twice the size. No saddle's anisotropy was checked. A migration volume can depend on the supercell's size, mostly in oxides and Ge. In r²SCAN a larger supercell changed 13 of 77 migration volumes by over 10% and 0.5 Å³, with a median of 19% among those. Ten of them were among the 32 in oxides, and two among the five in Ge.", "definitions": "Strain and stress are positive in tension. The conventional cell's a lies along x and its b in the plane of x and y, and tensors are listed as xx, yy, zz, yz, xz and xy. The elastic dipole is minus the formation energy's slope in the strain, with the atoms' chemical potentials fixed. The relaxation volume is that energy's slope in the pressure, where 1 Å³ is 6.24 meV/GPa. It's the crystal's change of volume at a fixed number of sites. An atom's listed neighbours are only its nearest, and may leave out bonds that are over about a tenth longer. The barrier is the saddle's energy over the lowest form's, which needn't lie beside it, and leaves out the defect's formation. The migration dipole is the saddle's less the mean over the lowest form's orientations, and a positive migration volume means that pressure raises the barrier. Under biaxial strain the crystal is a film on the named plane with a free face, and under uniaxial stress a bar along the named direction with free sides, both by linear elasticity. Slopes are for the printed orientation under each equivalent plane or direction. The series takes at each sign the one that lowers the energy most, as if the defect could turn, and does so for the form and the saddle separately, so it gives the easiest copy of this hop, which needn't be enough for long-range travel. The barrier's slopes hold only while a strain splits the lowest form's orientations by less than kT.", "notes": ["This charge needn't be the stable one at a given Fermi level.", "Without strain, one such path runs only within one plane, or any equivalent one, and the search found none as low that spreads further.", "The series has no value for the saddle at a biaxial strain of +2%, since the search left this saddle."], "host_crystal": {"space_group": "P6_3mc", "a_b_c_Å": {"r²SCAN": [3.184, 3.184, 5.184], "HSE06": [3.185, 3.185, 5.178], "PBEsol": [3.183, 3.183, 5.185]}, "volume_per_atom_Å3": {"r²SCAN": 11.38, "HSE06": 11.37, "PBEsol": 11.37}, "bulk_modulus_GPa": {"r²SCAN": 196, "HSE06": 199, "PBEsol": 189}, "elastic_constants_in_r²SCAN_GPa": {"C11": 362, "C12": 133, "C13": 94, "C33": 400, "C44": 98, "C66": 115}, "band_gap_eV": {"r²SCAN": 2.37, "HSE06": 3.22, "PBEsol": 1.89}, "gap_under_pressure_meV_per_GPa": {"r²SCAN": 35.7, "HSE06": 38.6, "PBEsol": 34.9}}, "lowest_form": {"charge": 0, "net_spin_μB": 0, "structure_in_r²SCAN": {"point_group_within_0.1_Å": "1", "in_words": "One Ni lies between the sites, with 2 N at 1.87 to 1.90 Å, 1 Ga at 2.08 Å and 4 Ga at 2.32 to 2.50 Å. The host's other largest moves are Ga by 0.36 Å and N by 0.33 Å.", "nearest_atoms_Å": ["Ni 0.00 0.00 0.00", "N -0.55 1.78 0.12", "N 1.36 -1.31 0.18", "Ga 1.63 0.78 1.03", "Ga -2.01 0.74 0.90", "Ga -0.31 -2.13 0.90", "Ga -0.31 1.66 -1.80", "Ga 1.32 -1.14 -1.78"]}, "Bader_charges_and_volumes_in_r²SCAN": "Ni +0.11 e and 10.8 Å³; the perfect host's Ga +1.67 e and 9.2 Å³; the perfect host's N -1.67 e and 13.6 Å³", "elastic_dipole_eV": {"r²SCAN": [18.6, 14.2, 15.5, 0.0, 1.4, 1.2], "HSE06": [18.2, 14.4, 15.2, 0.0, 1.3, 1.1], "PBEsol": [16.3, 13.5, 14.5, 0.1, 0.9, 1.3]}, "relaxation_volume_Å3": {"r²SCAN": 13.1, "HSE06": 12.8, "PBEsol": 12.5}}, "saddle": {"charge": 0, "net_spin_μB": 0, "structure_in_r²SCAN": {"point_group_within_0.1_Å": "1", "in_words": "One Ni lies between the sites, with 1 N at 1.87 Å, 2 Ga at 2.10 to 2.17 Å, 2 N at 2.11 to 2.21 Å, 1 Ga at 2.32 Å and 2 Ga at 2.58 to 2.69 Å. The host's other largest moves are N by 0.40 Å and Ga by 0.37 Å.", "nearest_atoms_Å": ["Ni 0.00 0.00 0.00", "N -0.43 1.34 1.23", "Ga -0.51 1.42 -1.46", "N 1.20 -1.52 0.83", "Ga 1.32 0.45 1.66", "N 1.20 0.33 -1.82", "Ga 1.22 -1.57 -1.19", "Ga -2.04 0.37 1.53", "Ga -1.98 -1.43 -1.13"]}, "Bader_charges_and_volumes_in_r²SCAN": "Ni +0.12 e and 10.5 Å³", "elastic_dipole_eV": {"r²SCAN": [14.4, 15.6, 19.9, 0.5, 1.8, -1.4], "HSE06": [13.9, 15.2, 19.8, 0.3, 1.9, -1.7], "PBEsol": [13.6, 15.2, 18.6, 0.4, 1.9, -1.6]}, "relaxation_volume_Å3": {"r²SCAN": 13.6, "HSE06": 13.1, "PBEsol": 13.4}}, "hop": {"largest_moves_between_its_ends": "Ni by (0.8, 1.1, -1.0) Å", "barrier_eV": {"r²SCAN": 0.94, "HSE06": 0.91, "PBEsol": 0.9}, "migration_dipole_eV": {"r²SCAN": [-2.1, -0.8, 4.5, 0.5, 1.8, -1.4], "HSE06": [-2.4, -1.1, 4.6, 0.3, 1.9, -1.7], "PBEsol": [-1.3, 0.3, 4.1, 0.4, 1.9, -1.6]}, "migration_volume_Å3": {"r²SCAN": 0.4, "HSE06": 0.3, "PBEsol": 0.8}, "slopes_of_the_barrier": {"meV_per_%_of_biaxial_strain": {"(0 0 1)": {"r²SCAN": 49, "HSE06": 57, "PBEsol": 30}}, "meV_per_%_of_strain_under_uniaxial_stress": {"[1 0 0]": {"r²SCAN": 25, "HSE06": 28, "PBEsol": 21}, "[1 1 0]": {"r²SCAN": 29, "HSE06": 34, "PBEsol": 23}, "[0 1 0]": {"r²SCAN": -4, "HSE06": -4, "PBEsol": -13}}}, "classical_rates_with_an_assumed_prefactor_of_1e13_per_s": {"at_400_°C": {"log10_of_hops_per_s": {"r²SCAN": 6.0, "HSE06": 6.2, "PBEsol": 6.3}, "factor_at_1_GPa_of_pressure": {"r²SCAN": 0.95, "HSE06": 0.97, "PBEsol": 0.91}, "range_of_the_methods_in_decades": 0.3}, "at_1000_°C": {"log10_of_hops_per_s": {"r²SCAN": 9.3, "HSE06": 9.4, "PBEsol": 9.4}, "factor_at_1_GPa_of_pressure": {"r²SCAN": 0.97, "HSE06": 0.98, "PBEsol": 0.95}, "range_of_the_methods_in_decades": 0.1}}}, "agreement_of_the_methods": "Each of the defect's volumes and slopes has 3 methods. Of the 7 that aren't close to zero, they agree on every sign, and their range is a median 32% of the largest size.", "series_in_r²SCAN": {"hydrostatic_pressure": {"volume_change_%": [-1.5, 0.0, 1.5], "pressure_GPa": [3.05, 0.0, -2.84], "lowest_form": {"change_in_formation_energy_meV": [245, 0, -238], "mean_distance_from_Ni_to_its_2_nearest_N_Å": [1.882, 1.884, 1.887]}, "saddle": {"change_in_formation_energy_meV": [254, 0, -246], "mean_distance_from_Ni_to_its_1_nearest_N_Å": [1.87, 1.871, 1.871]}, "barrier_eV": [0.945, 0.936, 0.928]}, "biaxial_strain_on_(0 0 1)": {"strain_%": [-2.0, -1.0, 0.0, 1.0, 2.0], "stress_GPa": [-9.67, -4.67, 0.0, 4.32, 8.31], "volume_change_per_unit_strain": 1.53, "lowest_form": {"change_in_formation_energy_meV": [516, 257, 0, -253, -501], "mean_distance_from_Ni_to_its_2_nearest_N_Å": [1.87, 1.876, 1.884, 1.893, 1.902]}, "saddle": {"change_in_formation_energy_meV": [398, 203, 0, -210, null], "mean_distance_from_Ni_to_its_1_nearest_N_Å": [1.856, 1.862, 1.871, 1.881, null]}, "barrier_eV": [0.818, 0.881, 0.936, 0.979, null]}, "uniaxial_stress_along_[1 0 0]_unless_another_is_named": {"strain_%": [-1.0, 0.0, 1.0], "stress_GPa": [-3.1, 0.0, 2.98], "volume_change_per_unit_strain": 0.52, "lowest_form": {"direction": ["[0 1 0]", null, "[1 0 0]"], "change_in_formation_energy_meV": [58, 0, -122], "mean_distance_from_Ni_to_its_2_nearest_N_Å": [1.872, 1.884, 1.884]}, "saddle": {"direction": ["[1 1 0]", null, "[0 1 0]"], "change_in_formation_energy_meV": [54, 0, -92], "mean_distance_from_Ni_to_its_1_nearest_N_Å": [1.869, 1.871, 1.882]}, "barrier_eV": [0.932, 0.936, 0.965]}}, "run_times": ["r²SCAN relaxation and search for lower states of the perfect supercell, in the DFT code (156 atoms): 181 s on 8 vCPUs (AMD EPYC).", "r²SCAN relaxation and search for lower states, in the DFT code (157 atoms): 444 s on 8 vCPUs (AMD EPYC).", "r²SCAN relaxations and searches for lower states under strain of the perfect supercell, in the DFT code, 5 runs (156 atoms): 207 to 513 s each on 8 vCPUs (AMD EPYC).", "r²SCAN relaxations and searches for lower states under strain, in the DFT code (157 atoms): 2,736 s on 8 vCPUs (AMD EPYC).", "r²SCAN saddle search and search for lower states, in the DFT code (157 atoms): 1,500 s on 8 vCPUs (AMD EPYC).", "r²SCAN saddle searches and searches for lower states under strain, in the DFT code (157 atoms): 4,416 s on 8 vCPUs (AMD EPYC).", "HSE06 relaxation and search for lower states of the perfect supercell, in the DFT code (156 atoms): 30 s on one H200.", "HSE06 relaxation and search for lower states, in the DFT code (157 atoms): 44 s on one H200.", "HSE06 saddle search and search for lower states, in the DFT code (157 atoms): 65 s on one H200.", "PBEsol relaxation and search for lower states of the perfect supercell, in the DFT code (156 atoms): 77 s on 8 vCPUs (AMD EPYC).", "PBEsol relaxation and search for lower states, in the DFT code (157 atoms): 264 s on 8 vCPUs (AMD EPYC).", "PBEsol saddle search and search for lower states, in the DFT code (157 atoms): 268 s on 8 vCPUs (AMD EPYC)."]}